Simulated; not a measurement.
{"formula": "MnNp3S6", "space_group": "Cmc2_1", "property": "relaxed structure and formation energy", "method": {"name": "r²SCAN", "program": "dft", "known_error": "On compounds of Pa to Cm in our tests, with or without rVV10, it missed over 50 measured formation enthalpies by 0.07 to 0.08 eV per atom and 147 volumes by 2.2% on average."}, "notes": ["A learned potential took the relaxation's first steps, and DFT finished it. No distortion of lower symmetry was looked for, except any that an order of spins or orbitals brings, so the crystal may be unstable against one.", "The values with spin–orbit coupling rest on a further run, with no atom moved and the spins started along c. All the others leave it out. With Pa to Cm we haven't tested the coupling's effect on the formation energy against measurement, and it can differ much between functionals and between programs.", "The hull is built from a list of measured and predicted phases of these elements, in the same method. Most of those were relaxed by a learned potential and then loosely by DFT, which in a few left the potential's cell as it was.", "In our tests the cohesive energies of 22 transition metals missed by 0.4 eV per atom on average, and a compound carries its elements' errors in proportion.", "In our tests the cohesive energies of Th to Cm missed by up to 1 eV per atom.", "A label such as Np1 counts that element's sites, in the structure's order.", "Our list of phases has no other structure of this formula, so none was compared.", "A partly filled 5f shell has several states in r²SCAN, and a calculation can end in one that is up to 0.1 eV per atom above the lowest, with another gap and another ranking of the magnetic orders.", "The moments on neptunium are the spins alone, without the orbital moment, which opposes the spin and is usually as large or larger. The real moments on neptunium, and their order, may be quite different, or they may vanish.", "Neptunium has no stable isotope, so this crystal is radioactive.", "Its band edges weren't searched for again with spin–orbit coupling, so its gap with that may be too wide. Its two gaps alone don't show whether spin–orbit coupling has inverted the bands.", "With spin–orbit coupling a gap in r²SCAN is usually too narrow, unless the bands are inverted, so it needn't be nearer the real one than the gap without.", "r²SCAN can choose the wrong magnetic order, or give one to a crystal that really has none."], "values": {"formation_energy_eV_per_atom": -1.875, "energy_above_hull_meV_per_atom": 33, "cohesive_energy_eV_per_atom": 5.28, "band_gap_eV": 0.34, "gap_is_direct": false, "least_direct_gap_eV": 0.39, "density_g_per_cm3": 6.66, "volume_Å3_per_atom": 23.91, "magnetic_order": "antiferromagnetic", "kind_of_order_is_decided_in_this_method": true, "net_moment_μB_per_formula_unit": 0.0, "formation_energy_with_spin_orbit_eV_per_atom": -1.831, "band_gap_with_spin_orbit_eV": 0.17, "dimensions_of_bonding": 3, "is_polar": true, "nearest_neighbours_Å": {"Mn–S": 2.39, "Np–S": 2.74}, "neighbours": {"Mn": "4 S (3 at 2.39 and 1 at 2.40 Å) [MnS₄, with angles of 97, 98, 116 and 126°]", "Np1": "7 S at 2.74 to 2.88 Å", "Np2": "7 S at 2.78 to 2.99 Å", "S1": "1 Mn at 2.40 Å and 4 Np (2 at 2.94 and 2 at 2.99 Å)", "S2 and S4": "1 Mn at 2.39 Å and 3 Np at 2.76 to 2.88 Å", "S3": "4 Np at 2.74 to 2.88 Å"}, "shortest_distances_of_other_pairs_Å": {"Mn–Np": 3.67, "Np–Np": 3.94}, "lowest_mixture_of_other_formulas": [{"formula": "Np3S5", "space_group": "Pnma", "share_of_atoms": 0.8, "formation_energy_eV_per_atom": -2.105, "structure_is_from": "the Materials Project"}, {"formula": "MnS", "space_group": "F-43m", "share_of_atoms": 0.2, "formation_energy_eV_per_atom": -1.12, "structure_is_from": "the Materials Project"}], "energy_above_that_mixture_meV_per_atom": 33}, "structure": {"cell": {"a": 10.876, "b": 13.326, "c": 6.601}, "sites": [["Mn", "4a", 0, 0.1956, 0], ["Np", "4a", 0, 0.3932, 0.3876], ["Np", "8b", 0.181, 0.1024, 0.4608], ["S", "4a", 0, 0.0341, 0.1605], ["S", "4a", 0, 0.2258, 0.6435], ["S", "8b", 0.1583, 0.4719, 0.6686], ["S", "8b", 0.1644, 0.2705, 0.1882]], "relaxed_in": "r²SCAN", "before_relaxation": {"source": "a calculated one from the Alexandria database", "left_out_as_compressed": true, "compared_with": "the relaxed cell, which is over 3% larger"}}, "notes_on_the_results": {"notes": ["Through its 4 S, Mn shares edges with 3 Np, and corners with 7 Np. Through its 7 S, Np1 shares edges with 1 Mn and 8 Np, and corners with 1 Mn and 2 Np. Through its 7 S, Np2 shares a face with 1 Np, edges with 1 Mn and 5 Np, and corners with 3 Mn and 5 Np.", "The formation energy is relative to antiferromagnetic δ-Mn (lower in r²SCAN than its usual form), α-Np and orthorhombic S₈.", "The MnS in the mixture lies 45 meV per atom below its usual form, which is in space group Fm-3m (COD 9008675).", "In its magnetic order, a distortion shifts atoms by up to 0.02 Å, which is averaged out in the structure that is given. Before that averaging, Np1 has 7 S at 2.73 to 2.91 Å; half of Np2 has 7 S at 2.78 to 2.99 Å and half has 7 S at 2.78 to 2.98 Å.", "Its gap is called direct or indirect in the zone of the magnetic cell, which is twice as large as the crystal's primitive cell and folds its bands. r²SCAN puts the filled 5f levels of neptunium too high and the empty ones too low, so the real gap may be much wider than r²SCAN's."]}, "run_times": {"relaxation_and_ground_state": ["The learned potential PET-OMat, first guess at the structure, which DFT may not use (20 atoms): 13 s on 4 vCPUs (AMD EPYC).", "r²SCAN single point (20 atoms, 24 k-points, spin-polarised): 11 min on 4 vCPUs (Intel Xeon).", "r²SCAN single point, 64 runs (spin-polarised): from 1.8 min (20 atoms, 48 k-points, light settings) to 37 min (40 atoms, 48 k-points) on 16 vCPUs, summing to 8.4 h.", "r²SCAN relaxation, with its SCF unconverged, 3 runs (20 atoms, spin-polarised): from 6.1 min (48 k-points) to 16 min (90 k-points, 1 step) on 16 vCPUs (Intel Xeon), summing to 32 min.", "r²SCAN relaxation, 4 runs (spin-polarised): from 33 min (40 atoms, 24 k-points, 6 steps) to 2.0 h (20 atoms, 90 k-points, 15 steps) on 16 vCPUs (Intel Xeon), summing to 3.7 h.", "r²SCAN relaxation, 2 runs (20 atoms, spin-polarised): 26 min (96 k-points, 2 steps) and 29 min (48 k-points, 6 steps) on 32 vCPUs (Intel Xeon).", "r²SCAN single point, with its SCF unconverged (20 atoms, 48 k-points, spin-polarised, light settings): 7.5 min on 16 vCPUs (AMD EPYC).", "r²SCAN single point with band energies, 3 runs (40 atoms, spin-polarised): from 17 min (12 k-points, bands at 15 k-points) to 52 min (48 k-points, bands at 76 k-points) on 16 vCPUs (Intel Xeon), summing to 1.8 h.", "r²SCAN+SOC single point with band energies (40 atoms, 12 k-points, bands at 15 k-points): 2.0 h on 16 vCPUs (Intel Xeon).", "Together these used 296 vCPU-hours."]}}